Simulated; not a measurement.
{"formula": "HfTi2InB", "space_group": "P4/mmm", "property": "magnetic moments under pressure", "method": {"name": "r²SCAN, from cells of slightly less and more volume with the shape and atoms relaxed, at 0 K", "program": "dft", "known_error": "In our tests of r²SCAN on three strongly magnetic metals, the net moment's fall with pressure was within 12% of the measured one in two of them, but three times too small in YFe₂, and in 29 crystals whose d ln m/d ln V was 1 or more, another meta-GGA found no magnetic order in half, and typically differed by a factor of two in the rest."}, "notes": ["The values leave out spin–orbit coupling."], "caution": "Some of these results are doubtful; see the notes after them.", "values": {"log_moment_slope_with_log_volume": 3.34, "hydrostatic_bulk_modulus_GPa": 129}, "structure": {"cell": {"a": 4.356, "c": 4.54}, "sites": [["Hf", "1a", 0, 0, 0], ["Ti", "2e", 0, 0.5, 0.5], ["In", "1c", 0.5, 0.5, 0], ["B", "1b", 0, 0, 0.5]], "relaxed_in": "r²SCAN", "starting_structure": "a calculated one from the Alexandria database"}, "ground_state": {"method": "r²SCAN", "program": "dft", "energy_above_hull_meV_per_atom": 35, "magnetic_order": "antiferromagnetic"}, "notes_on_the_results": {"notes": ["With 2% less and more volume (steps of 0.02 in ln V), and the shape and atoms relaxed, in the same magnetic order, the pressure changes by +2.68 and −2.47 GPa, which is a bulk modulus of 129 GPa. Each 1% of volume changes a by 0.34% and c by 0.32%.", "The integral of the spin density's size, which is 0.22 μB per atom, changes by −6.60% when squeezed and by +6.77% when stretched, so d ln m/d ln V is 3.34.", "Its elastic constants didn't settle whether the structure is mechanically stable, and these results are for it with its symmetry kept.", "The remaining notes are on the crystal's structure and ground state.", "Only some starts reach its moments, and DFT often gives such a metal moments that the real one lacks, so this one's may not be real.", "In its magnetic order, a distortion strains the crystal by up to 0.3%, which is averaged out in the structure that is given."]}, "run_times": {"this_property": ["r²SCAN relaxation in a fixed cell, 6 runs (10 atoms, 8×8×8 k-mesh, spin-polarised, 1 step): 10 to 35 s each on 16 vCPUs, summing to 1.9 min."]}}